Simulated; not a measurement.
{"fragment": "CHCHC", "formula": "C3H2", "face": "Al₃Ti(110)", "about": "Part of a network of reactions for the thermal atomic layer deposition of Al3Ti on itself. The slab was cut from the crystal at rev-vdW-DF2's lattice (a = 3.833, c = 8.610 Å), and is 8.1 Å thick, with its lowest 57% of atoms held and Al outermost. In rev-vdW-DF2 it had the lowest surface energy of 23 endings of 9 low-index faces that aren't polar, each in its smallest cell, at chemical potentials midway between those of the film's equilibria with its two neighbouring solids. In rev-vdW-DF2's tests of this slab with Cl, CO and an adatom, a finer k-mesh than the energies' moved an energy of adsorption by up to 0.03 eV (1.9%), a wider cell (where the site was the same) by 0.007 eV (0.5%), and more held layers by 0.07 eV (4.5%), where the percentages are of those energies' mean size.", "method": "Plane-wave PAW DFT. rev-vdW-DF2 made the structures and vibrations, from starts that learned potentials proposed, and r²SCAN+rVV10, optB88-vdW and RPBE are single points on those structures. optB88-vdW is close kin to rev-vdW-DF2, so their agreement shows little, and RPBE has no dispersion, so it binds large fragments too weakly. A star marks what is adsorbed. Each fragment is alone in its cell on a clean face, where a film that grows is crowded and rough. Energies are electronic, with no zero-point energy unless they say so. The slab is Al66Ti18, with its lowest 48 atoms held, in a cell of 1.40 nm² by 25 Å, with a dipole correction. Its k-mesh is 2×2 shifted for structures and 3×3 shifted for energies, which are extrapolated from a Gaussian smearing of 0.2 eV. Each energy had a search for lower electronic states. rev-vdW-DF2's also tested for a magnet, and the other methods have spin only where it found one. Free molecules and solids were relaxed in rev-vdW-DF2 too, in cells and meshes of their own, and each method has one cutoff for them and the slab. Atoms count as bonded within 1.22 times the sum of their covalent radii plus 0.1 Å, and hollows of different stacking aren't told apart. Wavenumbers are with the slab held still, so by the reduced mass the stretch of a bond to one of its atoms is too low, by up to about half where that atom is much the lighter.", "search": "The learned potential PET-MAD relaxed 112 starts, which were made by docking it at random sites. It then tried 64 changes to the lowest. Another learned potential relaxed 144 more starts. DFT relaxed 2 of the proposed structures.", "known_errors": ["Against 9 binding energies of H, O and small molecules on Ru, Rh and Ir, derived from measurements, the mean absolute error was 0.33 eV (29% of the mean size) in rev-vdW-DF2, 0.49 (43%) in r²SCAN+rVV10, 0.33 (29%) in optB88-vdW and 0.29 (25%) in RPBE. In rev-vdW-DF2, all of them were too strong. RPBE's error is mostly that of NH₃ and two alkanes, which it binds too weakly or not at all. In rev-vdW-DF2, 7 differences between them of over 0.2 eV (0.61 on average) were 25% off, and 100% had the right sign. So rev-vdW-DF2 missed our pass mark (0.2 eV and 25%, with differences under 50% off and 85% right in sign). Trends between faces are barely tested. No measured case had a halogen, a precursor or a large ligand, or was on Mo or a compound.", "A random 75 early fragments were searched again, about three times as hard and from another seed. In rev-vdW-DF2 that found a state over 0.1 eV lower (3% of a mean formation energy) in 6 of them, by at most 0.8 eV. The larger ones among them had had about 50 to 65 starts on PET-MAD, where later ones have 112."], "first_starts_that_became_something_else_on_PET-MAD": {"cyclo[CCHCH]*": 9}, "formation_energy_eV": {"reaction": "3 CH4(g) → CHCHC* + 5 H2(g)", "rev-vdW-DF2": 3.66, "r²SCAN+rVV10": 4.1, "optB88-vdW": 3.55, "RPBE": 4.69, "range": "1.14 eV, 29% of their mean size (0.55 eV without RPBE)", "signs": "agree"}, "in_rev-vdW-DF2": {"bonded": "C to 2 Al and 1 Ti (×2); C to 1 Ti", "bonds_to_the_slab_Å": {"C1–Al(s)": [1.94, 1.99], "C1–Ti(s)": [2.2], "C2–Ti(s)": [2.5], "C4–Al(s)": [1.98, 2.17], "C4–Ti(s)": [2.59]}, "own_bonds_Å": {"C1–C2": 1.4, "C2–H3": 1.11, "C2–C4": 1.44, "C4–H5": 1.12}, "bader_charge_e": -2.88, "bader_charges_e": {"C1": -1.63, "C2": -0.06, "H3": 0.01, "C4": -1.21, "H5": 0.0}, "work_function_eV": {"clean": 4.3, "with_it": 4.18}, "d_band_centre_of_the_bonded_atoms_when_clean_eV": 1.23, "largest_move_of_a_slab_atom_Å": 0.3, "wavenumbers_cm-1": "232 260 357 373 417 465 624 695 880 1038 1174 1271 1371 2822 2898", "poses_and_their_eV_above_it_on_the_structures_mesh": [["C to 2 Al and 1 Ti (×2); C to 1 Ti", 0.0], ["C to 2 Al and 1 Ti; C to 2 Al", 0.03]], "structure_Å": "C1 0.00 0.00 0.77; C2 0.41 -1.18 1.40; H3 1.32 -1.14 2.02; C4 -0.08 -2.51 1.15; H5 0.39 -3.24 1.85; Ti(s) 0.04 -1.20 -1.08; Al(s) 1.45 1.21 0.14; Al(s) -1.48 1.05 0.09; Al(s) -1.52 -3.35 0.09; Al(s) 1.48 -3.40 -0.07"}, "run_times": ["a search for a fragment's poses with the learned potential PET-MAD (89 atoms): 405 s on 16 vCPUs (AMD EPYC).", "relaxations with a learned potential, and not DFT (89 atoms): 19 s on one shared H100.", "rev-vdW-DF2 relaxation of a slab, 3 runs (84 to 89 atoms): 22 to 52 s each on 16 vCPUs (AMD EPYC).", "rev-vdW-DF2 single point on a slab, with a search for lower electronic states, 4 runs (84 to 89 atoms): 16 to 857 s each on 16 vCPUs (AMD EPYC, Intel Xeon).", "r²SCAN+rVV10 single point on a slab, with a search for lower electronic states, 2 runs (84 to 89 atoms): 87 to 92 s each on 16 vCPUs (AMD EPYC).", "optB88-vdW single point on a slab, with a search for lower electronic states, 2 runs (84 to 89 atoms): 23 to 85 s each on 16 vCPUs (AMD EPYC, Intel Xeon).", "RPBE single point on a slab, with a search for lower electronic states, 2 runs (84 to 89 atoms): 21 to 84 s each on 16 vCPUs (AMD EPYC, Intel Xeon).", "rev-vdW-DF2 force constants of an adsorbate by finite differences in the DFT code (89 atoms): 329 s on 16 vCPUs (AMD EPYC)."]}